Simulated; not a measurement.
{"formula": "YRhZn11", "space_group": "C2/m", "property": "plasma frequency and Fermi velocity", "method": {"name": "r²SCAN", "program": "The DFT code and BoltzTraP2 26.3.1", "known_error": "In our tests on 28 metals, its plasma frequencies missed the measured ones by 13% in the median and were mostly too high, most of all in the magnets Fe and FeSn, at 1.7 and 2.6 times the measured."}, "notes": ["BoltzTraP2 interpolated the bands from 2390 irreducible k-points. The sums over the Fermi surface are at 300 K, without spin–orbit coupling. The plasma frequency is Drude's, unscreened. All electrons are taken to have one mean free path λ, which isn't calculated. Correlations that make electrons heavier are left out."], "structure": {"cell": {"a": 5.072, "b": 12.521, "c": 6.67, "beta": 111.56}, "sites": [["Y", "2a", 0, 0, 0], ["Rh", "2c", 0, 0, 0.5], ["Zn", "2d", 0, 0.5, 0.5], ["Zn", "4e", 0.25, 0.25, 0], ["Zn", "8j", 0.1093, 0.3906, 0.2177], ["Zn", "8j", 0.1592, 0.1747, 0.356]], "relaxed_in": "r²SCAN", "starting_structure": "a calculated one from the Alexandria database"}, "values": {"plasma_frequency_eV": 4.38, "rms_fermi_velocity_1e5_m_per_s": 5.81, "resistivity_times_mean_free_path_1e-16_ohm_m2": 16.3, "lowest_plasma_frequency_eV": 4.02, "highest_plasma_frequency_eV": 4.82, "resistivity_times_mean_free_path_along_best_axis_1e-16_ohm_m2": 14.4, "resistivity_times_mean_free_path_along_worst_axis_1e-16_ohm_m2": 17.8}, "ground_state": {"method": "r²SCAN", "program": "dft", "energy_above_hull_meV_per_atom": 32, "magnetic_order": "none"}, "notes_on_the_results": {"notes": ["The plasma frequency is 4.82 eV at 7° from a, 4.27 at 7° from the normal to the ab plane and 4.02 along b, with a root mean square of 4.38. On their own k-mesh, these sums have 0.33 states per eV and atom at the Fermi level.", "The resistivity times λ is 14.4 × 10⁻¹⁶ Ω m² at 8° from a, 17.0 at 8° from the normal to the ab plane and 17.8 along b, with a harmonic mean of 16.3."]}, "run_times": {"this_property": ["r²SCAN single point with band energies, 8 runs (13 atoms, 240 k-points): from 11 s (bands at 125 k-points) to 40 s (bands at 1,195 k-points) on 16 vCPUs, summing to 3.2 min.", "BoltzTraP2, band interpolation and Boltzmann transport, 4 runs (13 atoms, 7 bands): from 6 s (125 irreducible k-points) to 31 s (2,390 irreducible k-points) on 4 vCPUs (AMD EPYC), summing to 54 s.", "Together these used 55 vCPU-minutes."]}}